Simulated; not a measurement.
{"formula": "Pd7Se2", "space_group": "P2_1/c", "property": "Raman spectrum", "method": {"name": "harmonic modes at Γ, from force constants by perturbation theory in r²SCAN", "program": "The DFT code, with our own scripts for the modes and their symmetries", "known_error": "In our tests on 8 metals, half of 23 measured Raman lines were met within 2.1%, but three were 13 to 15% off."}, "notes": ["Only a few kinds of bond are examined in naming a mode's motion, so it may also stretch others.", "The lines' areas aren't calculated.", "The k-points can move a metal's low modes far: in our tests a denser mesh raised one by half in one metal, and made a large imaginary one real in another."], "caution": "Some of these results are doubtful; see the notes after them.", "values": {"lines_allowed_by_symmetry": 24, "strongest_line_cm-1": null, "strongest_line_percent_of_area": null, "strongest_line_efficiency_1e-9_per_cm_per_sr": null, "total_efficiency_1e-9_per_cm_per_sr": null, "lines": [{"frequency_cm-1": 50, "symmetry": "Bg", "kinetic_energy_and_motion": "Pd 89%"}, {"frequency_cm-1": 58, "symmetry": "Ag", "kinetic_energy_and_motion": "Pd 93%"}, {"frequency_cm-1": 63, "symmetry": "Bg", "kinetic_energy_and_motion": "Pd 84%, Se 16%"}, {"frequency_cm-1": 78, "symmetry": "Bg", "kinetic_energy_and_motion": "Pd 89%"}, {"frequency_cm-1": 82, "symmetry": "Ag", "kinetic_energy_and_motion": "Pd 95%"}, {"frequency_cm-1": 85, "symmetry": "Ag", "kinetic_energy_and_motion": "Pd 91%"}, {"frequency_cm-1": 93, "symmetry": "Ag", "kinetic_energy_and_motion": "Pd 91%"}, {"frequency_cm-1": 94, "symmetry": "Bg", "kinetic_energy_and_motion": "Pd 88%"}, {"frequency_cm-1": 99, "symmetry": "Ag", "kinetic_energy_and_motion": "Pd 87%"}, {"frequency_cm-1": 104, "symmetry": "Bg", "kinetic_energy_and_motion": "Pd 88%"}, {"frequency_cm-1": 114, "symmetry": "Ag", "kinetic_energy_and_motion": "Pd 78%, Se 22%"}, {"frequency_cm-1": 117, "symmetry": "Ag", "kinetic_energy_and_motion": "Pd 83%, Se 17%"}, {"frequency_cm-1": 118, "symmetry": "Bg", "kinetic_energy_and_motion": "Pd 93%"}, {"frequency_cm-1": 128, "symmetry": "Ag", "kinetic_energy_and_motion": "Pd 89%"}, {"frequency_cm-1": 132, "symmetry": "Bg", "kinetic_energy_and_motion": "Pd 86%"}, {"frequency_cm-1": 137, "symmetry": "Bg", "kinetic_energy_and_motion": "Pd 87%"}, {"frequency_cm-1": 143, "symmetry": "Ag", "kinetic_energy_and_motion": "Pd 100%"}, {"frequency_cm-1": 152, "symmetry": "Bg", "kinetic_energy_and_motion": "Pd 85%"}, {"frequency_cm-1": 177, "symmetry": "Ag", "kinetic_energy_and_motion": "Se 69%, Pd 31%; stretches Pd–Se"}, {"frequency_cm-1": 180, "symmetry": "Bg", "kinetic_energy_and_motion": "Se 61%, Pd 39%; stretches Pd–Se"}, {"frequency_cm-1": 205, "symmetry": "Bg", "kinetic_energy_and_motion": "Se 59%, Pd 41%; stretches Pd–Se"}, {"frequency_cm-1": 205, "symmetry": "Ag", "kinetic_energy_and_motion": "Se 76%, Pd 24%; stretches Pd–Se"}, {"frequency_cm-1": 208, "symmetry": "Ag", "kinetic_energy_and_motion": "Se 61%, Pd 39%; stretches Pd–Se"}, {"frequency_cm-1": 222, "symmetry": "Bg", "kinetic_energy_and_motion": "Se 69%, Pd 31%; stretches Pd–Se"}], "optical_modes_by_where_symmetry_allows_them": {"Raman": "12Ag + 12Bg", "infrared": "14Au + 13Bu"}}, "structure": {"cell": {"a": 5.596, "b": 5.372, "c": 9.485, "beta": 93.62}, "sites": [["Pd", "2a", 0, 0, 0], ["Pd", "4e", 0.0708, 0.1547, 0.2926], ["Pd", "4e", 0.2955, 0.0816, 0.5738], ["Pd", "4e", 0.4696, 0.5985, 0.6498], ["Se", "4e", 0.2733, 0.7281, 0.8787]], "relaxed_in": "r²SCAN", "starting_structure": "a measured one from the Crystallography Open Database"}, "ground_state": {"method": "r²SCAN", "program": "dft", "energy_above_hull_meV_per_atom": 17, "magnetic_order": "none"}, "notes_on_the_results": {"notes": ["In r²SCAN the crystal has no gap, so any laser would be in resonance.", "A separate calculation of its harmonic spectrum, by frozen waves, found no imaginary mode at its own wavevectors."]}, "run_times": {"this_property": ["r²SCAN DFPT Γ-point phonons with their ground state (18 atoms, 336 k-points): 2.7 h on 16 vCPUs (AMD EPYC)."]}}